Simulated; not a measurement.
{"formula": "Pu3CSb", "space_group": "Pm-3m", "property": "Bader charges", "method": {"name": "r²SCAN, with Bader's analysis of the density", "program": "our DFT code", "known_error": "In our tests on over 100 crystals, our DFT code's and VASP's mean charges of an element differed by 0.01 e in the median, and by about 0.3 e at most, in perchlorates, where our DFT code's match a calculation with all the electrons."}, "notes": ["A Bader charge is not an oxidation state: in a salt it's usually smaller, and in an alloy it also counts how the atoms share the space.", "Our own script averages the atoms' charges, and gives any maximum of the density on a bond between two like atoms of a non-metal or metalloid to those atoms.", "Electrons between the atoms, as in an electride, count as an atom's unless the density has a maximum there.", "The values leave out spin–orbit coupling.", "The remaining notes are on the crystal's structure and ground state.", "A partly filled 5f shell has several states in r²SCAN, and a calculation can end in one that is up to 0.1 eV per atom above the lowest, with another gap and another ranking of the magnetic orders. In our tests, r²SCAN's volumes for metals with moments on plutonium ran from 6% too small to 10% too large.", "The ground state's moments on plutonium are the spins alone, without the orbital moments that spin–orbit coupling brings. The real moments on plutonium, and their order, may be quite different, and in many such metals they vanish.", "DFT can miss strong correlation in the 5f bands of plutonium, so the real states at the Fermi level may be quite different.", "r²SCAN can give a metal moments that are too large, or that the real one lacks, and can choose the wrong order."], "caution": "The crystal's structure or ground state is in some doubt; see the notes after the results.", "structure": {"cell": {"a": 4.924}, "sites": [["Pu", "3c", 0, 0.5, 0.5], ["C", "1b", 0.5, 0.5, 0.5], ["Sb", "1a", 0, 0, 0]], "relaxed_in": "r²SCAN", "starting_structure": "a calculated one from the Open Quantum Materials Database"}, "values": {"mean_charges_e": {"Pu": 1.15, "C": -1.83, "Sb": -1.62}, "mean_basin_volumes_Å3": {"Pu": 22.6, "C": 13.6, "Sb": 38.0}}, "ground_state": {"method": "r²SCAN", "program": "our DFT code", "energy_above_hull_meV_per_atom": 0, "magnetic_order": "ferromagnetic"}, "notes_on_the_results": {"notes": ["The remaining notes are on the crystal's structure and ground state.", "Spin–orbit coupling takes the ground state's density of states at the Fermi level from 1.94 to 1.07 per eV per atom. So large a change may come from a sharp peak, and is then unreliable."]}, "run_times": {"this_property": ["Our DFT code, r²SCAN single point with Bader charges (5 atoms, 686 k-points, spin-polarised): 43 s on 4 vCPUs (Intel Xeon)."]}}